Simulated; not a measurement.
{"formula": "La3TeO6Cl3", "space_group": "P6_3/m", "property": "electric field gradients and quadrupole couplings", "method": {"name": "r²SCAN", "program": "dft", "known_error": "In our tests on 74 crystals, 83 quadrupole couplings of various elements lay typically 10% from the measured ones, and within 25% four times in five, though small ones can be far off."}, "notes": ["The gradients are for atoms at rest. Vzz is the tensor's principal value of largest size. A coupling is the size of eQVzz/h, for the isotope's tabulated quadrupole moment Q (Stone, IAEA, INDC(NDS)-0833, 2021).", "Spin–orbit coupling is left out, which can move the gradients at and beside Te. In our tests it moved some heavy elements' by next to nothing, and Bi's in Bi₂Se₃ by over half.", "The remaining notes are on the crystal's structure and ground state.", "The gap in r²SCAN is typically 20 to 30% too narrow, by our tests."], "values": {"sites": {"La": {"Vzz_1e21_V_per_m2": -4.28, "asymmetry": 0.44, "isotope": "139La", "quadrupole_coupling_size_MHz": 21.3, "highest_NQR_line_MHz": 4.48}, "Te": {"Vzz_1e21_V_per_m2": -7.72, "asymmetry": 0.0}, "Cl": {"Vzz_1e21_V_per_m2": -3.22, "asymmetry": 0.47, "Vzz_axis": "at right angles to c", "isotope": "35Cl", "quadrupole_coupling_size_MHz": 6.36, "highest_NQR_line_MHz": 3.29}, "O": {"Vzz_1e21_V_per_m2": 10.3, "asymmetry": 0.26, "isotope": "17O", "quadrupole_coupling_size_MHz": 6.39, "highest_NQR_line_MHz": 1.89}}}, "structure": {"cell": {"a": 9.491, "c": 5.5}, "sites": [["La", "6h", 0.4039, 0.0885, 0.25], ["Te", "2c", "1/3", "2/3", 0.25], ["Cl", "6h", 0.046, 0.803, 0.25], ["O", "12i", 0.162, 0.5261, 0.0215]], "relaxed_in": "r²SCAN", "starting_structure": "a guess, made by putting other elements into another crystal's structure, and relaxing or resizing it with learned potentials"}, "ground_state": {"method": "r²SCAN", "program": "dft", "energy_above_hull_meV_per_atom": 0, "magnetic_order": "none"}, "notes_on_the_results": {"notes": ["By Löwdin's projections, Cl's p orbital along the axis of Vzz holds 1.87 electrons, and the two across it 1.79 each on average. These counts move charge from anions to cations, so they compare only between sites with like neighbours, and to about 0.03 electron. In our tests an imbalance of under 0.2 electron followed the gradient poorly."]}, "run_times": {"this_property": ["r²SCAN single point with electric field gradients (26 atoms, 112 k-points): 9 s on 16 vCPUs (Intel Xeon).", "r²SCAN single point (26 atoms, 112 k-points): 12 s on 16 vCPUs (Intel Xeon).", "Together these used 5.6 vCPU-minutes."]}}